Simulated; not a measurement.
{"formula": "LiPaTiO5", "space_group": "C2/c", "property": "refractive index and optical absorption", "method": {"name": "r²SCAN with spin–orbit coupling, by independent particles, with the shift that would give HSE06's gap without the coupling, and without excitons, local fields or phonons", "program": "dft", "known_error": "In our tests it missed 15 measured gaps of compounds of Tl, Pb or Bi by 0.4 eV on average, mostly too low, and eight refractive indices were 4% too high."}, "notes": ["Each transition is smeared by 0.1 eV, which limits how well an onset is placed.", "r²SCAN misplaces the f levels of Pa, so the transitions from or to them are unreliable.", "The remaining notes are on the crystal's structure and ground state.", "Few compounds of Pa have been made, so a missing competing phase is likelier than usual.", "Where empty 5f levels set the gap, that in r²SCAN can be far narrower than a hybrid functional's, and we haven't tested it against measurement.", "With spin–orbit coupling a gap in r²SCAN is usually too narrow, so it needn't be nearer the real one than the gap without."], "values": {"refractive_index_at_long_wavelengths": 1.93, "electronic_permittivity": 3.72, "refractive_index_at_589_nm": 1.97, "refractive_index_at_589_nm_by_polarisation": {"along a": 1.91, "perpendicular to the ab plane": 2.0, "along b": 2.0}, "birefringence_at_long_wavelengths": 0.083, "birefringence_at_589_nm": 0.09, "abbe_number": 33, "onset_of_direct_absorption_at_1_per_μm_eV": 5.13, "onset_above_band_gap_eV": 0.33, "onset_of_direct_absorption_at_10_per_μm_eV": 5.56, "direct_absorption_at_589_nm_per_μm": 0, "efficiency_of_an_ideal_solar_cell_0.5_μm_thick_by_direct_absorption_percent": 0.0}, "structure": {"cell": {"a": 6.267, "b": 10.215, "c": 7.841, "beta": 112.36}, "sites": [["Li", "4e", 0, 0.0259, 0.25], ["Pa", "4c", 0.25, 0.25, 0], ["Ti", "4e", 0, 0.4663, 0.25], ["O", "4e", 0, 0.8341, 0.25], ["O", "8f", -0.0001, 0.3587, 0.0664], ["O", "8f", 0.2418, 0.0714, 0.1611]], "relaxed_in": "r²SCAN", "starting_structure": "a calculated one from the Alexandria database"}, "ground_state": {"method": "r²SCAN", "program": "dft", "energy_above_hull_meV_per_atom": 106, "magnetic_order": "none"}, "notes_on_the_results": {"notes": ["Every transition is moved up by 1.45 eV, which without the coupling would make the least direct gap 5.15 eV, as in HSE06. The coupling narrows r²SCAN's least direct gap by 0.33 eV, to 3.37 eV, which the shift makes 4.82 eV. It narrows r²SCAN's band gap by 0.29 eV, and the same change turns the 5.08 eV in HSE06 into 4.79 eV.", "Direct absorption that is under 1 per μm, but can still matter in a thick piece, begins at the least direct gap of 4.82 eV.", "Some polarisation reaches 1 per μm at 4.99 eV, and at 5.23 eV all of them do, a spread of 0.25 eV. The first polarisation lies at 56° from c and the last at 16° from a, 73° apart.", "Up to 12 eV, the mean ε₂, smoothed by 0.1 eV, has peaks of 4.5 at 7.0 eV and 5.5 at 9.0 eV.", "Without the coupling, by the same functional and shift, absorption would reach 1 per μm at 5.38 eV, which is 0.30 eV above its band gap of 5.08 eV; the spread between polarisations would be 0.12 eV; the index at 589 nm would be 1.97; the Abbe number would be 32.6; a film's efficiency would be 0.0%."]}, "run_times": {"this_property": ["r²SCAN single point (16 atoms, 45 k-points): 16 s on 4 vCPUs (Intel Xeon).", "HSE06 single point with band energies (16 atoms, 24 k-points, bands at 4 k-points): 79 s on 16 vCPUs (Intel Xeon).", "r²SCAN+SOC single point with band energies (16 atoms, 45 k-points, with a search for the band edges over many further k-points): 15 s on 16 vCPUs (Intel Xeon).", "r²SCAN+SOC single point with independent-particle optics (16 atoms, 63 k-points, 1,701-point k-mesh for the optics, 168 empty bands): 39 min on 32 vCPUs (Intel Xeon).", "r²SCAN single point with independent-particle optics (16 atoms, 63 k-points, 1,701-point k-mesh for the optics, 142 bands): 2.0 min on 16 vCPUs (Intel Xeon).", "r²SCAN single point with independent-particle optics (16 atoms, 100 k-points, 142 bands, k·p interpolation between the k-points): 3.4 min on 4 vCPUs (Intel Xeon).", "Together these used 22 vCPU-hours."]}}